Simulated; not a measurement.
{"formula": "Sc2SnSb", "space_group": "Cmcm", "property": "relaxed structure and formation energy", "method": {"name": "r²SCAN", "program": "dft", "known_error": "On compounds other than oxides and halides in our tests, it missed measured formation enthalpies by 0.06 eV per atom and volumes by 1.6% on average. Its competing phases and elements may have used any of our builds. Put on one zero, their energies agreed within 0.13 meV per atom in nine of ten, but about one magnetic run in fifty ended in another state."}, "notes": ["A learned potential took the relaxation's first steps, and DFT finished it. No distortion of lower symmetry was looked for, except any that an order of spins or orbitals brings, so the crystal may be unstable against one.", "The values with spin–orbit coupling rest on a further run, with no atom moved. All the others leave it out.", "The hull is built from a list of measured and predicted phases of these elements, in the same method. Most of those were relaxed by a learned potential and then loosely by DFT, which in a few left the potential's cell as it was.", "In our tests the cohesive energies of 22 transition metals missed by 0.4 eV per atom on average, and a compound carries its elements' errors in proportion.", "The states at the Fermi level are averaged over about 0.1 eV.", "A label such as Sc1 counts that element's sites, in the structure's order.", "Our list of phases has no other structure of this formula, so none was compared.", "r²SCAN puts grey tin, the reference for Sn, about 0.1 eV per atom too far below white tin, the metal (against the real difference in Mehl et al., arXiv:2010.07168). So a metal's formation energy can be about 0.1 eV too high for each Sn atom, as our fit to measured intermetallics also finds, with a wide scatter. That changes its energy above the hull only where elemental Sn is a competing phase."], "structure": {"cell": {"a": 4.239, "b": 22.563, "c": 4.126}, "sites": [["Sc", "4c", 0, 0.0606, 0.25], ["Sc", "4c", 0, 0.3155, 0.25], ["Sn", "4c", 0, 0.451, 0.25], ["Sb", "4c", 0, 0.1867, 0.25]], "relaxed_in": "r²SCAN", "before_relaxation": {"source": "a calculated one from the Alexandria database", "space_group": "Cmcm", "cell": {"a": 4.247, "b": 22.564, "c": 4.133}, "sites": [["Sc", "4c", 0, 0.0607, 0.25], ["Sc", "4c", 0, 0.3157, 0.25], ["Sn", "4c", 0, 0.4508, 0.25], ["Sb", "4c", 0, 0.1871, 0.25]]}}, "values": {"formation_energy_eV_per_atom": -0.885, "energy_above_hull_meV_per_atom": 23, "cohesive_energy_eV_per_atom": 4.35, "band_gap_eV": 0.0, "states_at_fermi_level_per_eV_per_atom": 0.38, "unenhanced_sommerfeld_coefficient_mJ_per_K2_per_mol_of_atoms": 0.88, "density_g_per_cm3": 5.56, "volume_Å3_per_atom": 24.67, "magnetic_order": "none", "formation_energy_with_spin_orbit_eV_per_atom": -0.886, "band_gap_with_spin_orbit_eV": 0.0, "states_at_fermi_level_with_spin_orbit_per_eV_per_atom": 0.38, "dimensions_of_bonding": 3, "is_polar": false, "nearest_neighbours_Å": {"Sc–Sb": 2.85, "Sc–Sn": 2.97}, "neighbours": {"Sc1": "1 Sb at 2.85 Å, 6 Sn (4 at 2.97 and 2 at 3.26 Å) and 2 Sc at 3.42 Å", "Sc2": "5 Sb (1 at 2.90 and 4 at 2.96 Å) and 1 Sn at 3.06 Å", "Sn": "7 Sc (4 at 2.97, 1 at 3.06 and 2 at 3.26 Å) and 2 Sn at 3.02 Å", "Sb": "6 Sc (1 at 2.85, 1 at 2.90 and 4 at 2.96 Å) [octahedron]"}, "lowest_mixture_of_other_formulas": [{"formula": "ScSb", "space_group": "Fm-3m", "share_of_atoms": 0.5, "formation_energy_eV_per_atom": -1.121, "structure_is_from": "the Materials Project"}, {"formula": "ScSn", "space_group": "I4_1/amd", "share_of_atoms": 0.5, "formation_energy_eV_per_atom": -0.695, "structure_is_by_analogy": true}], "energy_above_that_mixture_meV_per_atom": 23}, "notes_on_the_results": {"notes": ["The formation energy is relative to hcp Sc (ferromagnetic in r²SCAN, unlike the real metal; the moments lower that metal by about 40 meV per Sc atom), grey Sn and rhombohedral Sb.", "The relaxed crystal is itself among the listed phases, one from Alexandria.", "No lower state came from starting with parallel or opposed spins."]}, "run_times": {"relaxation_and_ground_state": ["The learned potential PET-MAD, first guess at the structure, which DFT may not use (8 atoms): 15 s on 4 vCPUs (AMD EPYC).", "r²SCAN single point, 13 runs: from 5 s (8 atoms, 168 k-points, light settings) to 2.1 min (16 atoms, 135 k-points, spin-polarised, light settings) on 4 vCPUs, summing to 5.5 min.", "r²SCAN relaxation (8 atoms, 243 k-points, 5 steps): 15 s on 4 vCPUs (Intel Xeon 6975P-C).", "r²SCAN single point with band energies (8 atoms, 270 k-points, bands at 207 k-points): 42 s on 4 vCPUs (Intel Xeon Platinum 8259CL).", "r²SCAN single point with density of states (8 atoms, 100 k-points, 800-point k-mesh for the density of states): 28 s on 4 vCPUs (Intel Xeon Platinum 8259CL).", "r²SCAN+SOC single point with density of states (8 atoms, 100 k-points, 800-point k-mesh for the density of states): 60 s on 4 vCPUs (Intel Xeon 6975P-C).", "Together these used 33 vCPU-minutes."]}}